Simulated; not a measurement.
{"formula": "TaCo4Al3", "space_group": "I4/mmm", "property": "magnetocrystalline anisotropy and orbital moments", "method": {"name": "r²SCAN with spin–orbit coupling, in the projected form, by second variation, summed by tetrahedra, without the spins' canting", "program": "dft", "known_error": "On 20 ferromagnetic metals in our tests, given their measured structures and orders, it had the measured easy direction for 16 and the anisotropy constant within a factor of two for 10, but another order can reverse its sign. r²SCAN has no unique form for spins that can tilt. On 60 random magnets with small cells, in the DFT code but with smearing, older PAW data and coarser k-meshes, the spin–orbit part in its multicollinear form, which we trust less, differed from the projected form's by a median of 21%, and had the other sign for 6."}, "notes": ["The anisotropy field is 2K/M, the magnetic hardness is √(K/μ₀M²), and the bound on the energy product is for a coercivity as large as that field.", "With so heavy an element, second variation can be a third off a self-consistent result.", "The anisotropy is for 0 K, and includes the dipolar energy. We haven't tested the orbital moments against measurements.", "An element's sites are numbered as they come in the structure.", "The remaining notes are on the crystal's structure and ground state.", "r²SCAN puts the magnetic metals Cr, Fe and Co too low in energy beside many of their compounds, so one that has been made can seem unstable, most of all where that element is among its competing phases.", "r²SCAN can give a metal moments that are too large, or that the real one lacks, and can choose the wrong order."], "values": {"anisotropy_constant_MJ_per_m3": 0.36, "anisotropy_energy_meV_per_magnetic_atom": 0.055, "easy_axis": "c", "direction_is_clear_of_the_k_point_error": true, "anisotropy_field_T": 3.3, "magnetic_hardness_parameter": 2.46, "bound_on_the_energy_product_kJ_per_m3": 15, "spin_magnetisation_T": 0.27, "orbital_moments_μB": {"spins along c": {"Ta": 0.016, "Co": 0.02, "Al1": -0.003, "Al2": -0.002}, "spins along a": {"Ta": 0.012, "Co": 0.022, "Al1": -0.003, "Al2": -0.002}}}, "structure": {"cell": {"a": 4.1, "c": 11.61}, "sites": [["Ta", "2a", 0, 0, 0], ["Co", "8g", 0, 0.5, 0.1268], ["Al", "2b", 0, 0, 0.5], ["Al", "4e", 0, 0, 0.2524]], "relaxed_in": "r²SCAN", "starting_structure": "a calculated one from the Alexandria database"}, "ground_state": {"method": "r²SCAN", "program": "dft", "energy_above_hull_meV_per_atom": 26, "magnetic_order": "ferromagnetic"}, "notes_on_the_results": {"notes": ["Spin–orbit coupling is added to the collinear state by second variation. In r²SCAN the spin moments within atomic spheres are Ta −0.15, Co 0.79, Al2 −0.04 μB.", "The easy axis is c. Spins at right angles to it, along a, cost 0.055 meV per magnetic atom more, so K = 0.363 MJ/m³, to within about 0.016 from the k-points and how they are summed.", "In meV per magnetic atom, the energy along a less that along c is made of +0.050 from spin–orbit coupling in second variation with smearing, +0.005 from removing the smearing and +0.000 from the dipolar fields between the atoms (without a sample's shape). Half the change in each element's spin–orbit energy is Ta +0.017, Co +0.028, Al −0.001. That splits what two elements cause together equally between them, and would add up to the first part if second order were exact.", "Orbital moments are means over a site's atoms, projected on orthogonalised (Löwdin) atomic orbitals, in second variation, and positive where parallel to the atom's spin.", "The dipolar part is summed over the spin density of the run without spin–orbit coupling. It leaves out each atom's field on itself, taking an atom to be all the points that lie nearest to it.", "In its projected form, r²SCAN sees the spin density only along the direction that is being tested, so a tilt of the spins away from that direction has no exchange field. Symmetry lets the spins cant when they lie along some of these directions. The projected form leaves out the energy of that canting, which can exceed the whole anisotropy, and reverse its sign.", "The finest k-mesh has 4,096 points. The directions' energies are summed on it by tetrahedra, which have no smearing but converge more slowly with the k-mesh. The density, the spin and orbital moments and the elements' shares have a Gaussian smearing of 0.1 eV. The PAW data and the cutoff, of 561 eV, are the defaults of the DFT code."]}, "run_times": {"this_property": ["r²SCAN single point (8 atoms, 512 k-points, spin-polarised): 17 s on 4 vCPUs (Intel Xeon).", "NumPy and SciPy, dipolar sum over the spin density: 3 s on 4 vCPUs (Intel Xeon).", "r²SCAN single point with force-theorem magnetic anisotropy, continued from the converged state, 2 runs (8 atoms, 512 k-points, spin-polarised): 46 s and 2.5 min (4,096-point k-mesh for the non-self-consistent bands) on 4 vCPUs (Intel Xeon).", "Together these used 14 vCPU-minutes."]}}